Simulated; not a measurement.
{"formula": "Sr2Cr3O8", "space_group": "P-1", "property": "surface energy and band edges", "of": {"face": "(0 1 0)", "termination": "O, with O at 0.59 Å and Sr at 0.71 Å beneath it as cut"}, "method": {"name": "r²SCAN+U (U = 1 eV on Cr) on a slab, with HSE06 for the band edges that are marked so", "program": "dft", "known_error": "Magnets with a gap are untested, and on ten faces of other crystals ionisation energies were on average 0.8 eV too low in r²SCAN and 0.4 eV off in HSE06, and up to 1.7 and 1.1 too low. No slab in those tests had a U."}, "notes": ["The slab was started in the crystal's magnetic order, and no other was tried at the face.", "The band edges are the crystal's own, and leave out the face's states in the gap.", "The moments are sizes, for each element's outermost atoms, however deep those lie. Each is within a sphere whose radius is about 0.4 of its atom's shortest bond, so a change in that bond at the face changes the value by that alone.", "The cut breaks 6.4 Cr–O (1.80 Å) and 6.4 Sr–O (2.44 Å) bonds per nm², for the two new faces together.", "The slab is bare and stoichiometric. A learned potential (PET-OMat) chose its cut and starting positions, from which r²SCAN+U relaxed it, with its middle held. A reconstruction may have been missed.", "The remaining notes are on the crystal's structure and ground state.", "r²SCAN+U can choose the wrong magnetic order, or give one to a crystal that really has none.", "With a U, an order of the d orbitals can distort a crystal far more than it really does."], "caution": "Some of these results are doubtful; see the notes after them.", "structure": {"cell": {"a": 5.065, "b": 5.984, "c": 6.46, "alpha": 63.52, "beta": 72.38, "gamma": 89.98}, "sites": [["Sr", "2i", 0.1762, 0.7194, 0.5519], ["Cr", "1a", 0, 0, 0], ["Cr", "2i", 0.4895, 0.2609, 0.9973], ["O", "2i", 0.1106, 0.6963, 0.1743], ["O", "2i", 0.1231, 0.121, 0.1923], ["O", "2i", 0.4017, 0.0902, 0.8114], ["O", "2i", 0.4806, 0.5845, 0.796]], "relaxed_in": "r²SCAN+U (U = 1 eV on Cr)", "starting_structure": "a guess, made by putting other elements into a known structure and scaling its cell", "slab": {"atoms": 39, "thickness_A": 15.9, "surface_cell": {"a": 5.06, "b": 6.46, "gamma": 107.6}}}, "values": {"surface_energy_J_per_m2": 0.76, "ionisation_energy_eV": 4.54, "electron_affinity_eV": 3.93, "ionisation_energy_hse06_eV": 5.57, "electron_affinity_hse06_eV": 3.44, "gap_at_face_eV": 0.33, "filled_surface_states_above_valence_top_eV": 0.27, "tensile_surface_stress_averaged_over_directions_N_per_m": 1.0, "outer_atoms_move_out_from_slab_middle_A": {"O": -0.32}, "moment_within_spheres_of_topmost_atoms_μB": {"Cr": 1.54}, "their_moment_within_spheres_in_the_crystal_μB": {"Cr": 1.73}}, "ground_state": {"method": "r²SCAN+U", "program": "dft", "energy_above_hull_meV_per_atom": 85, "magnetic_order": "ferromagnetic", "kind_of_order_is_decided_in_this_method": false}, "notes_on_the_results": {"notes": ["In HSE06 the crystal and the slab may have their open shells in different states, so its band edges are less sure.", "The surface stress isn't converged with thickness: a thinner slab gives 0.8 N/m.", "In the slab's middle, the orbitals that have a U started from the crystal's own filling. Near its faces they went on from a thinner slab's, which had started from that too. The free atoms were slightly shaken. Some or all of the outer Cr ions ended in another filling than the crystal's. The outer ions' other fillings weren't searched, and one may lie lower.", "The remaining notes are on the crystal's structure and ground state.", "The crystal's relaxation began in space group C2/m with 13 atoms in the primitive cell, and didn't keep that symmetry.", "The magnetic order is undecided, since the lowest states are too close to rank with confidence.", "The gap depends on the order: in r²SCAN+U and on the same k-points, another state, with opposed spins and no net moment, has a gap that is 0.16 eV wider.", "In our tests on oxides of tetravalent or pentavalent Cr, so narrow a gap in r²SCAN with a U was typically a quarter of HSE06's. So it may be several times too narrow, though the only one that we could set against measurement was too wide."]}, "run_times": {"this_property": ["The learned potential PET-OMat, first guess at the structure, which DFT may not use (13 atoms): 10 s on 4 vCPUs (AMD EPYC).", "The learned potential PET-OMat, screening and relaxations of candidate slabs, 3 runs (at most 96 atoms): from 64 s (1 face) to 7.0 min (16 faces) on 16 vCPUs (AMD EPYC), summing to 9.5 min.", "r²SCAN+U relaxation in a fixed cell, 9 runs (spin-polarised): from 61 s (13 atoms, 210 k-points, 6 steps) to 8.4 min (78 atoms, 12 k-points, cell with vacuum, 9 steps) on 16 vCPUs (Intel Xeon), summing to 26 min.", "r²SCAN+U single point, 12 runs (spin-polarised): from 17 s (13 atoms, 210 k-points) to 3.8 min (78 atoms, 15 k-points, cell with vacuum) on 16 vCPUs (Intel Xeon), summing to 15 min.", "r²SCAN+U single point with band energies, 4 runs (spin-polarised): from 18 s (13 atoms, 150 k-points, bands at 1 k-point) to 6.4 min (78 atoms, 15 k-points, bands at 17 k-points, cell with vacuum) on 16 vCPUs (Intel Xeon), summing to 15 min.", "r²SCAN+U single point with band energies (13 atoms, 48 k-points, bands at 1 k-point, spin-polarised): 25 s on 4 vCPUs (Intel Xeon).", "HSE06 single point with band energies (13 atoms, 48 k-points, bands at 3 k-points, spin-polarised): 63 s on 16 vCPUs (Intel Xeon).", "HSE06 single point, 3 runs (spin-polarised, cell with vacuum): from 31 min (26 atoms, 12 k-points) to 62 min (52 atoms, 6 k-points) on 16 vCPUs (Intel Xeon), summing to 2.2 h.", "Together these used 53 vCPU-hours.", "These runs were for 3 cuts of its faces together."]}}